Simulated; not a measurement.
{"material": "amorphous SiO₂/largely crystalline HfO₂ with an oxide layer of 50% Ca and 50% U", "family": "dipole layers between amorphous silica and largely crystalline hafnia", "design": {"dopant": "U", "codopant": "Ca", "share": 50}, "added_cations_1e14_per_cm2": {"Ca": 3.63, "U": 3.63}, "method": "Learned potentials made this structure. NEP89 quenched the two films, and PET-MAD relaxed them, and then, with every mass set to 25 u, melted the middle of the stack at 5000 K, held it at 3200 K for 4.5 ps, cooled it to 1400 K in 9 ps and then to 100 K, and relaxed it. r²SCAN at 500 eV (PAW, Γ point, dipole correction) then relaxed it for up to 12 steps, towards 0.12 eV/Å. Atoms tagged 0 stayed where the potentials put them, and those tagged 2 moved as one body. The undoped stacks' and crystalline oxides' values were calculated beforehand in the DFT code, with the same PAW files. A threshold shift is the vacuum step of a blank, which is the same stack with a layer of HfO₂, less this stack's.", "check_against_measurements": "This method missed its check: for six elements, differences between mean shifts were 0.32 V off, where 0.25 was allowed and predicting no change gives 0.44. That supports a large change's direction, and not its size. The other quantities are unchecked. No measured shift was compared for Ca. No measured shift was compared for U.", "limits": "There is no silicon channel, gate metal or fixed charge, and the layer was put at the interface by hand. The potentials have no explicit long-range electrostatics. PET-MAD's energies favour large dipoles more than r²SCAN's do, so it probably exaggerates differences between layers. The slab's free faces can set its gap. The melt's height is fixed by an assumed volume for each oxide, which the added thickness mostly repeats.", "note": "This is one small glass. Its step scatters from glass to glass by 0.6 to 1.2 V, depending on the layer, so only the mean of many is a prediction. A state's shares are as the DFT code divides it among the atoms, and another division would give other shares.", "zero_of_the_shifts": "The blank only adds HfO₂ to HfO₂, which should shift nothing, yet its vacuum step lies 0.26 ± 0.05 V from that of the stack with no layer, for an unknown cause. So the zero of these shifts is unsure by about that much, and those from the blank were mostly more negative than the measured ones.", "threshold_shift_of_all_cells_V": {"mean": -0.321, "standard_error": 0.074, "cells": 124, "mean_from_the_stack_with_no_layer": -0.041}, "r2SCAN": {"vacuum_step_hafnia_less_silica_eV": -0.417, "slab_gap_eV": 1.521, "highest_filled_state_shares": {"O": 0.95, "Si": 0.0, "Hf": 0.05, "Ca": 0.0, "U": 0.0}, "lowest_empty_state_shares": {"O": 0.12, "Si": 0.0, "Hf": 0.01, "Ca": 0.0, "U": 0.87}, "threshold_shift_V": -1.191, "largest_force_left_eV_per_angstrom": 0.093, "dopants": {"Ca": {"effective_coordination_number": 4.73, "oxygen_bond_angstrom": 2.356, "share_of_its_oxygens_on_Si": 0.44, "share_of_its_oxygens_on_Hf": 0.5}, "U": {"effective_coordination_number": 4.25, "oxygen_bond_angstrom": 2.005, "share_of_its_oxygens_on_Si": 0.16, "share_of_its_oxygens_on_Hf": 0.63}}, "Si_O_Si_bridges": 42, "oxygens_on_one_Si": 12, "O_O_bonds": 0}, "structure_from_the_learned_potentials": {"cell_angstrom": [10.5, 10.5, 29.0], "elements": "O O O Si O Si O Si O O O Si Si O Si O Si O O Si O O O Si Si O O O Si Si O Si O Si O Si O Si O Si O O Si O Si O O O O Si O O O O O O O O O O Si O Si O Si O O O O O Si O Hf Hf O Hf O O O O O O Hf O Hf Hf O Hf O Hf O O O O O Hf Hf Hf O O Hf O Hf O O O O Hf Hf O O O Hf O O O Hf O O Hf O O O Hf O O O O O O Hf O Hf O O O Hf O O Hf O O Hf O O Ca Ca O O O O O U O U O O Ca O O U O O O U O O Ca", "tags": "111010011010001111101001000000111001010101100100101101010011110010001110222112122122121111221112111212121121212122121122212221212111212212121221111111111111111111111111", "positions_angstrom": [[2.643, 5.711, 9.817], [4.12, 4.632, 19.074], [4.895, 0.136, 9.698], [3.048, 6.274, 8.296], [2.043, 5.36, 12.402], [3.704, 4.766, 5.83], [3.866, 1.414, 7.341], [2.085, 10.467, 11.544], [1.166, 7.538, 11.043], [5.513, 8.206, 5.216], [9.358, 1.15, 19.814], [8.765, 9.824, 6.148], [5.03, 0.634, 8.158], [2.208, 0.648, 5.392], [2.334, 6.468, 11.259], [2.976, 9.575, 12.62], [5.656, 7.273, 8.828], [0.509, 10.002, 11.799], [8.827, 1.82, 9.542], [8.962, 6.721, 6.34], [0.617, 0.477, 17.763], [8.94, 5.704, 7.619], [10.147, 10.12, 5.304], [4.162, 8.459, 12.607], [7.987, 1.631, 8.135], [7.657, 6.452, 5.369], [0.04, 3.918, 8.777], [5.44, 9.821, 7.266], [5.764, 9.775, 5.659], [8.961, 4.293, 8.416], [3.709, 7.217, 11.689], [6.07, 9.782, 10.556], [0.818, 1.38, 9.159], [3.611, 1.467, 5.74], [2.461, 5.691, 5.228], [6.687, 5.018, 10.544], [8.666, 0.412, 7.338], [8.649, 6.62, 12.284], [1.766, 6.825, 7.474], [0.992, 10.26, 8.952], [6.324, 6.992, 7.413], [7.976, 4.443, 9.714], [9.72, 3.715, 12.552], [6.371, 1.542, 8.208], [6.106, 6.777, 5.808], [7.33, 0.09, 11.004], [8.414, 3.063, 7.486], [5.112, 5.533, 5.404], [2.268, 10.012, 9.962], [1.471, 6.856, 5.865], [6.356, 8.452, 9.636], [10.304, 9.274, 9.482], [4.819, 0.511, 5.064], [4.709, 8.901, 17.071], [8.879, 8.308, 6.745], [2.166, 7.032, 15.055], [3.632, 4.993, 7.451], [3.628, 3.132, 5.418], [9.194, 7.933, 11.496], [9.686, 5.357, 12.305], [0.009, 8.672, 10.972], [5.697, 5.84, 9.582], [1.202, 9.896, 5.81], [1.726, 8.403, 5.331], [1.554, 2.945, 16.686], [1.096, 9.805, 7.415], [4.09, 7.516, 8.494], [7.354, 10.024, 5.332], [2.825, 9.765, 15.483], [10.428, 2.968, 11.26], [10.297, 2.507, 9.706], [10.402, 6.494, 5.598], [4.074, 9.451, 23.502], [9.331, 9.446, 23.514], [5.221, 0.698, 23.936], [5.968, 7.722, 18.464], [5.971, 1.662, 13.529], [0.295, 2.446, 22.118], [4.829, 5.93, 16.644], [5.546, 5.95, 22.117], [5.217, 4.2, 23.931], [6.64, 5.876, 18.533], [4.07, 5.947, 23.502], [8.077, 2.446, 21.931], [8.49, 2.65, 16.479], [1.412, 0.698, 22.4], [6.14, 5.454, 13.996], [0.065, 7.019, 17.176], [1.533, 0.838, 20.22], [8.216, 5.451, 19.773], [0.298, 9.448, 22.119], [8.072, 5.949, 21.93], [6.762, 0.739, 20.331], [5.464, 2.567, 18.284], [9.57, 8.839, 16.503], [1.407, 7.696, 22.396], [6.623, 7.552, 14.64], [0.47, 2.542, 19.45], [10.315, 5.913, 15.561], [2.781, 0.702, 23.875], [7.861, 9.846, 16.451], [10.474, 7.692, 23.929], [7.746, 2.384, 19.632], [5.217, 7.698, 23.933], [7.082, 7.825, 20.228], [1.598, 7.707, 20.272], [8.035, 0.698, 23.893], [1.218, 5.166, 14.43], [4.072, 2.447, 23.504], [7.054, 9.544, 14.645], [2.82, 5.944, 21.913], [1.551, 8.659, 17.487], [1.408, 4.196, 22.397], [2.826, 9.459, 21.914], [1.598, 4.104, 20.259], [5.552, 9.451, 22.122], [1.195, 9.466, 19.39], [8.311, 7.141, 13.75], [2.777, 4.199, 23.87], [9.329, 2.443, 23.514], [0.292, 5.945, 22.114], [7.832, 3.793, 18.02], [8.032, 7.698, 23.887], [6.662, 4.198, 22.413], [10.474, 4.195, 23.932], [9.392, 6.357, 18.519], [2.824, 2.446, 21.913], [1.782, 1.731, 15.613], [2.778, 7.7, 23.865], [9.402, 3.78, 19.946], [8.162, 9.756, 19.9], [2.136, 4.215, 15.868], [9.326, 5.944, 23.513], [7.032, 9.47, 18.28], [8.031, 4.197, 23.887], [8.081, 9.456, 21.932], [2.687, 6.03, 19.621], [10.478, 0.695, 23.934], [9.871, 8.977, 19.32], [6.666, 0.699, 22.417], [2.203, 2.652, 18.135], [5.551, 2.448, 22.123], [6.662, 7.699, 22.414], [6.761, 4.058, 20.36], [9.018, 0.89, 15.444], [3.45, 1.17, 14.064], [7.977, 0.543, 13.04], [0.473, 9.824, 14.282], [4.632, 7.995, 14.103], [5.42, 9.185, 11.942], [7.299, 6.11, 11.572], [8.271, 3.096, 12.94], [3.352, 7.945, 16.224], [7.837, 1.234, 17.628], [5.498, 4.318, 17.568], [0.218, 3.549, 13.808], [2.502, 1.458, 11.927], [3.707, 2.548, 19.87], [4.125, 7.359, 19.121], [6.736, 3.362, 15.703], [0.641, 10.38, 15.964], [5.756, 3.954, 11.344], [1.744, 6.157, 17.893], [7.012, 7.699, 16.512], [6.089, 3.572, 13.594], [10.451, 3.044, 17.181], [4.058, 3.397, 13.62], [3.282, 3.524, 11.506]]}, "structure_after_r2SCAN": {"cell_angstrom": [10.5, 10.5, 29.0], "elements": "O O O Si O Si O Si O O O Si Si O Si O Si O O Si O O O Si Si O O O Si Si O Si O Si O Si O Si O Si O O Si O Si O O O O Si O O O O O O O O O O Si O Si O Si O O O O O Si O Hf Hf O Hf O O O O O O Hf O Hf Hf O Hf O Hf O O O O O Hf Hf Hf O O Hf O Hf O O O O Hf Hf O O O Hf O O O Hf O O Hf O O O Hf O O O O O O Hf O Hf O O O Hf O O Hf O O Hf O O Ca Ca O O O O O U O U O O Ca O O U O O O U O O Ca", "tags": "111010011010001111101001000000111001010101100100101101010011110010001110222112122122121111221112111212121121212122121122212221212111212212121221111111111111111111111111", "positions_angstrom": [[2.638, 5.688, 9.79], [4.425, 4.676, 18.754], [4.893, 0.134, 9.693], [3.048, 6.274, 8.296], [2.104, 5.326, 12.361], [3.704, 4.766, 5.83], [3.866, 1.414, 7.341], [2.135, 10.404, 11.525], [1.185, 7.508, 11.054], [5.513, 8.206, 5.216], [9.636, 1.176, 19.592], [8.765, 9.824, 6.148], [5.03, 0.634, 8.158], [2.208, 0.648, 5.392], [2.37, 6.449, 11.228], [3.018, 9.48, 12.575], [5.651, 7.26, 8.824], [0.546, 9.99, 11.778], [8.848, 1.826, 9.533], [8.962, 6.721, 6.34], [0.888, 0.485, 17.618], [8.94, 5.704, 7.619], [10.147, 10.12, 5.304], [4.234, 8.392, 12.562], [7.987, 1.631, 8.135], [7.657, 6.452, 5.369], [0.04, 3.918, 8.777], [5.44, 9.821, 7.266], [5.764, 9.775, 5.659], [8.961, 4.293, 8.416], [3.767, 7.177, 11.611], [6.084, 9.774, 10.517], [0.832, 1.358, 9.136], [3.611, 1.467, 5.74], [2.461, 5.691, 5.228], [6.692, 5.013, 10.508], [8.666, 0.412, 7.338], [8.658, 6.576, 12.268], [1.766, 6.825, 7.474], [0.995, 10.234, 8.955], [6.324, 6.992, 7.413], [7.983, 4.432, 9.702], [9.786, 3.701, 12.499], [6.371, 1.542, 8.208], [6.106, 6.777, 5.808], [7.364, 0.076, 10.903], [8.414, 3.063, 7.486], [5.112, 5.533, 5.404], [2.286, 9.964, 9.934], [1.471, 6.856, 5.865], [6.359, 8.438, 9.615], [10.315, 9.237, 9.49], [4.819, 0.511, 5.064], [5.079, 8.856, 16.714], [8.879, 8.308, 6.745], [2.247, 7.016, 15.052], [3.632, 4.993, 7.451], [3.628, 3.132, 5.418], [9.219, 7.942, 11.57], [9.71, 5.326, 12.19], [0.031, 8.645, 10.983], [5.686, 5.822, 9.558], [1.202, 9.896, 5.81], [1.726, 8.403, 5.331], [1.808, 2.893, 16.499], [1.096, 9.805, 7.415], [4.09, 7.516, 8.494], [7.354, 10.024, 5.332], [3.059, 9.679, 15.408], [10.524, 2.941, 11.235], [10.326, 2.496, 9.683], [10.402, 6.494, 5.598], [4.363, 9.498, 23.296], [9.62, 9.493, 23.308], [5.509, 0.745, 23.73], [6.242, 7.769, 18.22], [6.08, 1.56, 13.494], [0.583, 2.493, 21.912], [5.352, 6.138, 16.35], [5.835, 5.996, 21.911], [5.506, 4.247, 23.725], [6.974, 5.933, 18.416], [4.359, 5.994, 23.296], [8.365, 2.493, 21.725], [8.791, 2.61, 16.187], [1.7, 0.745, 22.194], [6.181, 5.346, 13.863], [0.278, 7.043, 17.009], [1.823, 0.875, 20.035], [8.563, 5.477, 19.656], [0.586, 9.494, 21.913], [8.361, 5.996, 21.724], [7.037, 0.794, 20.131], [5.821, 2.6, 18.177], [9.831, 8.856, 16.376], [1.695, 7.743, 22.19], [6.667, 7.382, 14.735], [0.743, 2.527, 19.25], [10.403, 5.855, 15.492], [3.069, 0.749, 23.669], [8.083, 9.812, 16.264], [10.762, 7.739, 23.723], [8.026, 2.396, 19.398], [5.505, 7.745, 23.727], [7.303, 7.906, 20.025], [1.879, 7.712, 20.059], [8.324, 0.745, 23.687], [1.328, 5.172, 14.366], [4.36, 2.494, 23.298], [7.149, 9.404, 14.558], [3.108, 5.991, 21.707], [1.77, 8.655, 17.373], [1.697, 4.243, 22.191], [3.114, 9.505, 21.708], [1.901, 4.161, 20.026], [5.84, 9.498, 21.916], [1.409, 9.5, 19.251], [8.314, 6.967, 13.769], [3.066, 4.246, 23.664], [9.617, 2.49, 23.308], [0.58, 5.992, 21.908], [8.112, 3.847, 17.737], [8.32, 7.745, 23.681], [6.951, 4.245, 22.207], [10.762, 4.242, 23.726], [9.743, 6.399, 18.45], [3.113, 2.492, 21.707], [2.052, 1.68, 15.43], [3.066, 7.747, 23.659], [9.682, 3.795, 19.707], [8.377, 9.771, 19.703], [2.334, 4.189, 15.696], [9.615, 5.991, 23.307], [7.214, 9.563, 18.09], [8.319, 4.244, 23.681], [8.369, 9.502, 21.726], [2.909, 6.031, 19.398], [10.767, 0.742, 23.728], [10.095, 8.999, 19.167], [6.955, 0.746, 22.211], [2.472, 2.634, 17.942], [5.84, 2.495, 21.917], [6.95, 7.746, 22.208], [7.053, 4.095, 20.121], [9.222, 0.834, 15.183], [3.732, 1.027, 13.939], [8.048, 0.404, 12.944], [0.721, 9.595, 14.22], [4.716, 7.881, 14.029], [5.458, 9.195, 11.916], [7.312, 6.12, 11.512], [8.342, 3.042, 12.832], [3.555, 7.86, 16.205], [8.15, 1.271, 17.408], [5.972, 4.373, 17.463], [0.228, 3.569, 13.802], [2.597, 1.382, 11.894], [3.992, 2.57, 19.654], [4.303, 7.398, 18.678], [6.945, 3.346, 15.567], [0.911, 10.327, 15.828], [5.783, 3.905, 11.265], [2.013, 6.163, 17.66], [7.475, 7.701, 16.478], [6.188, 3.484, 13.479], [10.705, 2.981, 16.976], [4.175, 3.287, 13.51], [3.317, 3.465, 11.45]]}, "run_times": ["melt and quench of 2 cells with the learned potential PET-MAD, 64 runs (168 atoms): 3,967 to 7,503 s each on 4 vCPUs (AMD EPYC).", "r²SCAN relaxation, 128 runs (168 atoms): 435 to 2,648 s each on 16 vCPUs (AMD EPYC, Intel Xeon).", "HSE06 single point, 4 runs (168 atoms): 721 to 2,052 s each on 16 vCPUs (AMD EPYC, Intel Xeon)."]}